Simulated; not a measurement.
{"series": "Ions by the loss of OH from W(OH)X, in the gas", "what_changes": "the ligand X", "about": "These values are gathered from the members' own records, and the series may have further members that aren't given here. A pair of members is compared in the methods that have both. The methods disagree on it if two put it in opposite orders, each by more than any stated margin, and it's otherwise too close to tell if one is within that margin. Signs are counted likewise. A percentage is null where the mean size is within the margin. Agreement between methods doesn't show that they're right.", "quantities": [{"quantity": "the threshold at 0 K of dissociative attachment, with the electron on what is lost, in eV", "methods_and_checks": ["A threshold is the least energy that an electron has to bring for the parts at rest, with no barrier or resonance calculated, and a negative one means that the step gives out energy. Single points in PySCF, in a triple-zeta basis with diffuse functions (quadruple zeta for CCSD(T)), on ωB97X-D3(BJ) structures, with a shared spin–orbit shift and, unless the value is vertical, zero-point energy. A member may never have been made. Each ion has the lowest form that any start reached. Other isomers weren't searched for, and may lie lower. Thresholds of attachment aren't checked against measurements."], "members": [{"member": "e⁻ + WF(OH) → WF + OH⁻ (X = F)", "note": "The methods disagree on the spin of WF(OH): the singlet is lower in r²SCAN-D4, by up to 0.12 eV. The relaxed WF(OH) is taken as the triplet in every method.", "ωB97M-V": 3.89, "PBE0-D3(BJ)": 3.48, "r²SCAN-D4": 3.34, "B2GP-PLYP-D3(BJ)": 3.85, "CCSD(T)": 3.64}, {"member": "e⁻ + WCl(OH) → WCl + OH⁻ (X = Cl)", "note": "The methods disagree on the spin of WCl(OH): the quintet is lower in PBE0-D3(BJ) and r²SCAN-D4, by up to 0.24 eV. The relaxed WCl(OH) is taken as the triplet in every method. The methods disagree on the spin of WCl(OH): the singlet is lower in r²SCAN-D4, by up to 0.13 eV. The relaxed WCl(OH) is taken as the triplet in every method.", "ωB97M-V": 3.58, "PBE0-D3(BJ)": 3.15, "r²SCAN-D4": 3.03, "B2GP-PLYP-D3(BJ)": 3.53, "CCSD(T)": 3.33}, {"member": "e⁻ + W(OH)2 → W(OH) + OH⁻ (X = OH, hydroxo)", "note": "The methods disagree on the spin of W(OH)2: the singlet is lower in r²SCAN-D4, by up to 0.12 eV. The relaxed W(OH)2 is taken as the triplet in every method. The methods disagree on the spin of W(OH): the sextet is lower in PBE0-D3(BJ) and r²SCAN-D4, by up to 0.45 eV. The relaxed W(OH) is taken as the quartet in every method.", "ωB97M-V": 3.73, "PBE0-D3(BJ)": 3.72, "r²SCAN-D4": 3.71, "B2GP-PLYP-D3(BJ)": 3.78, "CCSD(T)": 3.57}], "agreement": {"margin": 0.05, "all methods": {"on_each_member's_sign": {"agree": 3, "disagree": 0}, "on_each_pair's_order": {"agree": 2, "disagree": 1}}, "PBE0-D3(BJ) against ωB97M-V": {"on_each_member's_sign": {"agree": 3, "disagree": 0}, "on_each_pair's_order": {"agree": 2, "disagree": 1}, "mean_difference": -0.283, "mean_absolute_difference_as_percent_of_the_mean_size": 7.6, "mean_absolute_difference_in_changes_between_members_as_percent_of_their_mean_size": 135.5}, "r²SCAN-D4 against ωB97M-V": {"on_each_member's_sign": {"agree": 3, "disagree": 0}, "on_each_pair's_order": {"agree": 2, "disagree": 1}, "mean_difference": -0.373, "mean_absolute_difference_as_percent_of_the_mean_size": 10.0, "mean_absolute_difference_in_changes_between_members_as_percent_of_their_mean_size": 171.0}, "B2GP-PLYP-D3(BJ) against ωB97M-V": {"on_each_member's_sign": {"agree": 3, "disagree": 0}, "on_each_pair's_order": {"agree": 3, "disagree": 0}, "mean_difference": -0.0133, "mean_absolute_difference_as_percent_of_the_mean_size": 1.3, "mean_absolute_difference_in_changes_between_members_as_percent_of_their_mean_size": 32.3}, "CCSD(T) against ωB97M-V": {"on_each_member's_sign": {"agree": 3, "disagree": 0}, "on_each_pair's_order": {"agree": 3, "disagree": 0}, "mean_difference": -0.22, "mean_absolute_difference_as_percent_of_the_mean_size": 5.9, "mean_absolute_difference_in_changes_between_members_as_percent_of_their_mean_size": 29.0}}}, {"quantity": "the threshold at 0 K of dissociative ionisation, in eV", "methods_and_checks": ["A threshold is the least energy that an electron has to bring for the parts at rest, with no barrier or resonance calculated, and a negative one means that the step gives out energy. Single points in PySCF, in a triple-zeta basis with diffuse functions (quadruple zeta for CCSD(T)), on ωB97X-D3(BJ) structures, with a shared spin–orbit shift and, unless the value is vertical, zero-point energy. A member may never have been made. Each ion has the lowest form that any start reached. Other isomers weren't searched for, and may lie lower. The check that follows covers only the members that are marked as within it. On 16 measured thresholds of dissociative ionisation (of halomethanes, three hydrides and three carbonyls), ωB97M-V is off by a mean of 0.25 eV (2.1%), which passes the limit of 3% that was set beforehand, as do its trends."], "members": [{"member": "e⁻ + WF(OH) → WF⁺ + OH + 2 e⁻ (X = F)", "note": "The methods disagree on the spin of WF(OH): the singlet is lower in r²SCAN-D4, by up to 0.12 eV. The relaxed WF(OH) is taken as the triplet in every method.", "ωB97M-V": 13.57, "PBE0-D3(BJ)": 13.14, "r²SCAN-D4": 13.05, "B2GP-PLYP-D3(BJ)": 13.52, "CCSD(T)": 13.42}, {"member": "e⁻ + WCl(OH) → WCl⁺ + OH + 2 e⁻ (X = Cl)", "note": "The methods disagree on the spin of WCl(OH): the quintet is lower in PBE0-D3(BJ) and r²SCAN-D4, by up to 0.24 eV. The relaxed WCl(OH) is taken as the triplet in every method. The methods disagree on the spin of WCl(OH): the singlet is lower in r²SCAN-D4, by up to 0.13 eV. The relaxed WCl(OH) is taken as the triplet in every method.", "ωB97M-V": 13.2, "PBE0-D3(BJ)": 12.71, "r²SCAN-D4": 12.63, "B2GP-PLYP-D3(BJ)": 13.11, "CCSD(T)": 13.02}, {"member": "e⁻ + W(OH)2 → W(OH)⁺ + OH + 2 e⁻ (X = OH, hydroxo)", "note": "The methods disagree on the spin of W(OH)2: the singlet is lower in r²SCAN-D4, by up to 0.12 eV. The relaxed W(OH)2 is taken as the triplet in every method.", "ωB97M-V": 12.94, "PBE0-D3(BJ)": 12.45, "r²SCAN-D4": 12.35, "B2GP-PLYP-D3(BJ)": 12.86, "CCSD(T)": 12.78}], "agreement": {"margin": 0.05, "all methods": {"on_each_member's_sign": {"agree": 3, "disagree": 0}, "on_each_pair's_order": {"agree": 3, "disagree": 0}}, "PBE0-D3(BJ) against ωB97M-V": {"on_each_member's_sign": {"agree": 3, "disagree": 0}, "on_each_pair's_order": {"agree": 3, "disagree": 0}, "mean_difference": -0.47, "mean_absolute_difference_as_percent_of_the_mean_size": 3.6, "mean_absolute_difference_in_changes_between_members_as_percent_of_their_mean_size": 9.5}, "r²SCAN-D4 against ωB97M-V": {"on_each_member's_sign": {"agree": 3, "disagree": 0}, "on_each_pair's_order": {"agree": 3, "disagree": 0}, "mean_difference": -0.56, "mean_absolute_difference_as_percent_of_the_mean_size": 4.2, "mean_absolute_difference_in_changes_between_members_as_percent_of_their_mean_size": 11.1}, "B2GP-PLYP-D3(BJ) against ωB97M-V": {"on_each_member's_sign": {"agree": 3, "disagree": 0}, "on_each_pair's_order": {"agree": 3, "disagree": 0}, "mean_difference": -0.0733, "mean_absolute_difference_as_percent_of_the_mean_size": 0.6, "mean_absolute_difference_in_changes_between_members_as_percent_of_their_mean_size": 6.3}, "CCSD(T) against ωB97M-V": {"on_each_member's_sign": {"agree": 3, "disagree": 0}, "on_each_pair's_order": {"agree": 3, "disagree": 0}, "mean_difference": -0.163, "mean_absolute_difference_as_percent_of_the_mean_size": 1.2, "mean_absolute_difference_in_changes_between_members_as_percent_of_their_mean_size": 4.8}}}, {"quantity": "the threshold at 0 K of dissociative attachment, with the electron on what remains, in eV", "methods_and_checks": ["A threshold is the least energy that an electron has to bring for the parts at rest, with no barrier or resonance calculated, and a negative one means that the step gives out energy. Single points in PySCF, in a triple-zeta basis with diffuse functions (quadruple zeta for CCSD(T)), on ωB97X-D3(BJ) structures, with a shared spin–orbit shift and, unless the value is vertical, zero-point energy. A member may never have been made. Each ion has the lowest form that any start reached. Other isomers weren't searched for, and may lie lower. Thresholds of attachment aren't checked against measurements."], "members": [{"member": "e⁻ + WF(OH) → WF⁻ + OH (X = F)", "note": "The methods disagree on the spin of WF(OH): the singlet is lower in r²SCAN-D4, by up to 0.12 eV. The relaxed WF(OH) is taken as the triplet in every method.", "ωB97M-V": 4.24, "PBE0-D3(BJ)": 4.01, "r²SCAN-D4": 3.98, "B2GP-PLYP-D3(BJ)": 4.35, "CCSD(T)": 4.08}, {"member": "e⁻ + WCl(OH) → WCl⁻ + OH (X = Cl)", "note": "The methods disagree on the spin of WCl(OH): the quintet is lower in PBE0-D3(BJ) and r²SCAN-D4, by up to 0.24 eV. The relaxed WCl(OH) is taken as the triplet in every method. The methods disagree on the spin of WCl(OH): the singlet is lower in r²SCAN-D4, by up to 0.13 eV. The relaxed WCl(OH) is taken as the triplet in every method.", "ωB97M-V": 3.6, "PBE0-D3(BJ)": 3.38, "r²SCAN-D4": 3.36, "B2GP-PLYP-D3(BJ)": 3.72, "CCSD(T)": 3.43}, {"member": "e⁻ + W(OH)2 → W(OH)⁻ + OH (X = OH, hydroxo)", "note": "The methods disagree on the spin of W(OH)2: the singlet is lower in r²SCAN-D4, by up to 0.12 eV. The relaxed W(OH)2 is taken as the triplet in every method.", "ωB97M-V": 4.61, "PBE0-D3(BJ)": 4.37, "r²SCAN-D4": 4.31, "B2GP-PLYP-D3(BJ)": 4.73, "CCSD(T)": 4.44}], "agreement": {"margin": 0.05, "all methods": {"on_each_member's_sign": {"agree": 3, "disagree": 0}, "on_each_pair's_order": {"agree": 3, "disagree": 0}}, "PBE0-D3(BJ) against ωB97M-V": {"on_each_member's_sign": {"agree": 3, "disagree": 0}, "on_each_pair's_order": {"agree": 3, "disagree": 0}, "mean_difference": -0.23, "mean_absolute_difference_as_percent_of_the_mean_size": 5.5, "mean_absolute_difference_in_changes_between_members_as_percent_of_their_mean_size": 2.0}, "r²SCAN-D4 against ωB97M-V": {"on_each_member's_sign": {"agree": 3, "disagree": 0}, "on_each_pair's_order": {"agree": 3, "disagree": 0}, "mean_difference": -0.267, "mean_absolute_difference_as_percent_of_the_mean_size": 6.4, "mean_absolute_difference_in_changes_between_members_as_percent_of_their_mean_size": 5.9}, "B2GP-PLYP-D3(BJ) against ωB97M-V": {"on_each_member's_sign": {"agree": 3, "disagree": 0}, "on_each_pair's_order": {"agree": 3, "disagree": 0}, "mean_difference": 0.117, "mean_absolute_difference_as_percent_of_the_mean_size": 2.8, "mean_absolute_difference_in_changes_between_members_as_percent_of_their_mean_size": 1.0}, "CCSD(T) against ωB97M-V": {"on_each_member's_sign": {"agree": 3, "disagree": 0}, "on_each_pair's_order": {"agree": 3, "disagree": 0}, "mean_difference": -0.167, "mean_absolute_difference_as_percent_of_the_mean_size": 4.0, "mean_absolute_difference_in_changes_between_members_as_percent_of_their_mean_size": 1.0}}}]}